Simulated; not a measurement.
{"formula": "EuAu2Cl8", "space_group": "I422", "property": "relaxed structure and formation energy", "method": {"name": "r²SCAN+rVV10", "program": "our DFT code"}, "notes": ["A learned potential took the relaxation's first steps, and DFT finished it. No distortion of lower symmetry was looked for, except any that an order of spins or orbitals brings, so the crystal may be unstable against one.", "The hull is built from a list of measured and predicted phases of these elements, in the same method. Most of those were relaxed by a learned potential and then loosely by DFT, which in a few left the potential's cell as it was.", "In our tests the cohesive energies of 22 transition metals missed by 0.4 eV per atom on average, and a compound carries its elements' errors in proportion.", "The states at the Fermi level are averaged over about 0.1 eV.", "Our list of phases has no other structure of this formula, so none was compared.", "r²SCAN can make the volume of a compound of divalent Eu 5% too small."], "caution": "Some of these results are doubtful; see the notes after them.", "values": {"formation_energy_eV_per_atom": -1.162, "energy_above_hull_meV_per_atom": 5, "cohesive_energy_eV_per_atom": 3.03, "band_gap_eV": 0.0, "states_at_fermi_level_per_eV_per_atom": 0.55, "unenhanced_sommerfeld_coefficient_mJ_per_K2_per_mol_of_atoms": 1.3, "density_g_per_cm3": 4.9, "volume_Å3_per_atom": 25.57, "magnetic_order": "antiferromagnetic", "kind_of_order_is_decided_in_this_method": true, "net_moment_μB_per_formula_unit": 0.0, "formation_energy_with_spin_orbit_eV_per_atom": -1.174, "band_gap_with_spin_orbit_eV": 0.0, "states_at_fermi_level_with_spin_orbit_per_eV_per_atom": null, "dimensions_of_bonding": 3, "is_polar": false, "nearest_neighbours_Å": {"Au–Cl": 2.33, "Eu–Cl": 2.91}, "neighbours": {"Eu": "8 Cl at 2.91 Å", "Au": "4 Cl at 2.33 Å [AuCl₄ square]", "Cl": "1 Au at 2.33 Å and 1 Eu at 2.91 Å"}, "lowest_mixture_of_other_formulas": [{"formula": "AuCl3", "space_group": "P2_1/c", "share_of_atoms": 0.545, "formation_energy_eV_per_atom": -0.454, "structure_is_from": "the Materials Project"}, {"formula": "Eu2Cl5", "space_group": "C2/c", "share_of_atoms": 0.318, "formation_energy_eV_per_atom": -2.708, "structure_is_by_analogy": true}, {"formula": "AuCl2", "space_group": "P-1", "share_of_atoms": 0.136, "formation_energy_eV_per_atom": -0.421, "structure_is_from": "the Materials Project"}], "energy_above_that_mixture_meV_per_atom": 5}, "structure": {"cell": {"a": 6.795, "c": 12.183}, "sites": [["Eu", "2a", 0, 0, 0], ["Au", "4d", 0, 0.5, 0.25], ["Cl", "16k", 0.1763, 0.3286, 0.8828]], "relaxed_in": "r²SCAN+rVV10", "before_relaxation": {"source": "a guess, made by putting other elements into another crystal's structure, and relaxing or resizing it with learned potentials", "space_group": "I422", "cell": {"a": 6.874, "c": 12.282}, "sites": [["Eu", "2a", 0, 0, 0], ["Au", "4d", 0, 0.5, 0.25], ["Cl", "16k", 0.1708, 0.3275, 0.8817]]}}, "notes_on_the_results": {"notes": ["The values with spin–orbit coupling rest on a further run, with no atom moved and the spins started along c. All the others leave it out. In our tests on six compounds, our DFT code and VASP differed by 0.01 eV per atom on average in the coupling's effect on the formation energy. The states vary steeply with energy near the Fermi level, so their average can be far from the density at that level itself.", "Through its 8 Cl, Eu shares corners with 8 Au. Through its 4 Cl, Au shares corners with 4 Eu.", "The formation energy is relative to distorted bcc Eu (antiferromagnetic in r²SCAN+rVV10), fcc Au and Cl₂ molecules.", "The relaxed crystal is itself among the listed phases, one built by analogy with a form of SrAu₂Cl₈.", "It has no gap, as the valence and conduction bands overlap, by at least 0.21 eV. r²SCAN puts europium's filled 4f states too high, which often closes a gap. In that functional the crystal's electrons nearly fill whole bands, so the real one may well be a semiconductor.", "r²SCAN+rVV10 can choose the wrong magnetic order in a metal."], "on_the_method": {"known_error": "On compounds with a large volume per atom in our tests, it missed measured formation enthalpies by 0.06 eV per atom and volumes by 1.7% on average. Its competing phases and elements may have used any of our builds. Put on one zero, their energies agreed within 0.13 meV per atom in nine of ten, but about one magnetic run in fifty ended in another state."}}, "run_times": {"relaxation_and_ground_state": ["The learned potential PET-OMat, first guess at the structure, which DFT may not use (11 atoms): 10 s on 4 vCPUs (AMD EPYC).", "Our DFT code, r²SCAN+rVV10 single point, 4 runs (11 atoms, spin-polarised): from 88 s to 3.2 min (both of those: 75 k-points, light settings) on 4 vCPUs (Intel Xeon), summing to 9.2 min.", "Our DFT code, r²SCAN+rVV10 single point (11 atoms, 75 k-points, spin-polarised, light settings): 43 s on 16 vCPUs (Intel Xeon).", "Our DFT code, r²SCAN+rVV10 relaxation (11 atoms, 147 k-points, spin-polarised, 5 steps): 18 s on 16 vCPUs (Intel Xeon).", "Our DFT code, r²SCAN+rVV10 single point, 5 runs (11 atoms, spin-polarised, light settings): from 14 s (75 k-points) to 31 s (108 k-points) on 4 vCPUs (Intel Xeon), summing to 1.8 min.", "Our DFT code, r²SCAN+rVV10 single point, 9 runs (spin-polarised): from 17 s (22 atoms, 32 k-points, light settings) to 69 s (22 atoms, 150 k-points) on 16 vCPUs (Intel Xeon), summing to 4.4 min.", "Our DFT code, r²SCAN+rVV10 single point with band energies (22 atoms, 150 k-points, bands at 63 k-points, spin-polarised): 2.0 min on 16 vCPUs (Intel Xeon).", "Our DFT code, r²SCAN+rVV10 single point with density of states (22 atoms, 75 k-points, 600-point k-mesh for the density of states, spin-polarised): 31 s on 16 vCPUs (AMD EPYC).", "Our DFT code, r²SCAN+rVV10+SOC single point with density of states (22 atoms, 75 k-points, 600-point k-mesh for the density of states): 65 s on 16 vCPUs (AMD EPYC).", "Together these used 3.2 vCPU-hours."]}}